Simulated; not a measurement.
{"formula": "CaY2Al9", "space_group": "R-3m", "property": "relaxed structure and formation energy", "method": {"name": "r²SCAN", "program": "dft", "known_error": "On alloys and other crystals with few anions or none in our tests, it missed measured formation enthalpies by 0.05 eV per atom and volumes by 1.5% on average. Its competing phases and elements may have used any of our builds. Put on one zero, their energies agreed within 0.13 meV per atom in nine of ten, but about one magnetic run in fifty ended in another state."}, "notes": ["A learned potential took the relaxation's first steps, and DFT finished it. No distortion of lower symmetry was looked for, except any that an order of spins or orbitals brings, so the crystal may be unstable against one.", "The hull is built from a list of measured and predicted phases of these elements, in the same method. Most of those were relaxed by a learned potential and then loosely by DFT, which in a few left the potential's cell as it was.", "In our tests the cohesive energies of 22 transition metals missed by 0.4 eV per atom on average, and a compound carries its elements' errors in proportion.", "The states at the Fermi level are averaged over about 0.1 eV.", "A label such as Al1 counts that element's sites, in the structure's order.", "The formation energy is relative to fcc Ca, hcp Y (ferromagnetic in r²SCAN, unlike the real metal; the moments lower that metal by about 40 meV per Y atom) and fcc Al.", "Our list of phases has no other structure of this formula, so none was compared."], "values": {"formation_energy_eV_per_atom": -0.363, "energy_above_hull_meV_per_atom": 39, "cohesive_energy_eV_per_atom": 3.92, "band_gap_eV": 0.0, "states_at_fermi_level_per_eV_per_atom": 0.37, "unenhanced_sommerfeld_coefficient_mJ_per_K2_per_mol_of_atoms": 0.88, "density_g_per_cm3": 3.22, "volume_Å3_per_atom": 19.79, "magnetic_order": "none", "dimensions_of_bonding": 3, "is_polar": false, "nearest_neighbours_Å": {"Al–Al": 2.71, "Y–Al": 3.19, "Ca–Al": 3.23}, "neighbours": {"Ca": "18 Al (6 at 3.23 and 12 at 3.57 Å) and 2 Y at 3.74 Å", "Y": "12 Al (6 at 3.19, 3 at 3.21 and 3 at 3.29 Å), 3 Y at 3.47 Å and 1 Ca at 3.74 Å", "Al1": "6 Al at 2.72 Å and 6 Y at 3.29 Å [icosahedron]", "Al2": "9 Al (3 at 2.71, 3 at 2.77 and 3 at 3.24 Å) and 3 Ca at 3.23 Å", "Al3": "7 Al at 2.71 to 2.86 Å, 3 Y (2 at 3.19 and 1 at 3.21 Å) and 2 Ca at 3.57 Å [icosahedron]"}, "lowest_mixture_of_other_formulas": [{"formula": "YAl3", "space_group": "P6_3/mmc", "share_of_atoms": 0.667, "formation_energy_eV_per_atom": -0.468, "structure_is_from": "the Materials Project"}, {"formula": "CaAl2", "space_group": "Fd-3m", "share_of_atoms": 0.25, "formation_energy_eV_per_atom": -0.363, "structure_is_from": "the Materials Project"}, {"formula": "Al", "share_of_atoms": 0.083}], "energy_above_that_mixture_meV_per_atom": 39}, "structure": {"cell": {"a": 5.599, "c": 26.24}, "sites": [["Ca", "3a", 0, 0, 0], ["Y", "6c", 0, 0, 0.1425], ["Al", "3b", 0, 0, 0.5], ["Al", "6c", 0, 0, 0.3358], ["Al", "18h", 0.163, 0.837, 0.249]], "relaxed_in": "r²SCAN", "before_relaxation": {"source": "a calculated one from the Alexandria database", "space_group": "R-3m", "cell": {"a": 5.622, "c": 26.308}, "sites": [["Ca", "3a", 0, 0, 0], ["Y", "6c", 0, 0, 0.142], ["Al", "3b", 0, 0, 0.5], ["Al", "6c", 0, 0, 0.3355], ["Al", "18h", 0.1627, 0.8373, 0.2491]]}}, "notes_on_the_results": {"notes": ["No lower state came from starting with parallel or opposed spins."]}, "run_times": {"relaxation_and_ground_state": ["The learned potential PET-MAD, first guess at the structure, which DFT may not use (12 atoms): 10 s on 4 vCPUs (AMD EPYC).", "r²SCAN single point, 7 runs (12 atoms): from 8 s (200 k-points, light settings) to 16 s (196 k-points, spin-polarised, light settings) on 4 vCPUs (AMD EPYC), summing to 85 s.", "r²SCAN single point, 4 runs (24 atoms, spin-polarised, light settings): from 8 s (98 k-points) to 13 s (100 k-points) on 16 vCPUs (AMD EPYC), summing to 41 s.", "r²SCAN relaxation (12 atoms, 196 k-points, 5 steps): 9 s on 16 vCPUs (AMD EPYC).", "r²SCAN single point with band energies (12 atoms, 196 k-points, bands at 98 k-points): 8 s on 16 vCPUs (AMD EPYC).", "Together these used 22 vCPU-minutes."]}}